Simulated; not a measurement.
{"material": "amorphous ZrO₂", "defect": "Pt in place of Zr", "method": "These results are calculated by density functional theory, in the hybrid HSE06 unless a key names another functional. The film is modelled by 6 periodic cells, with no surface, which were chosen from 12 for a low energy and a wide gap. First the learned potential PET-MAD-S 1.6 quenched them from the melt at about 70 K/ps, with springs to keep hot anions from pairing. r²SCAN then aged each by keeping whichever of over 100 local disturbances lowered it, and r²SCAN+rVV10 relaxed it to zero stress. Plain r²SCAN then relaxed its atoms once more. Each site is a random Zr atom of a cell. The film only relaxes about the defect, and isn't melted or annealed with it, so an impurity that was there during growth may be bonded otherwise. Our plane-wave PAW DFT code relaxed each charge at fixed volume and spin, first in r²SCAN (500 eV) from distorted starts and from the neighbouring charges' structures, and then in HSE06 (450 eV) from the best of those, at Γ. Spin–orbit coupling and zero-point motion are left out. Charged cells have Kumagai and Oba's correction, and vertical levels that of Gake et al., both in our own code, with the film's dielectric constants from perturbation theory in r²SCAN, at Γ in one to three of its cells.", "known_error": "In our tests, mostly on vacancies, H and main-group guests in oxides and nitrides, a site's thermodynamic level in HSE06 moved by 0.05 eV in VASP at the same structures (root mean square), by 0.2 in a cell four times as large, and by 0.2 with 60% more starts, which moved a mean of six sites by 0.1. Most hardly moved, and a few by 1 eV or more. Those starts moved HSE06's vertical levels by 0.4 eV, and formation energies in both HSE06 and r²SCAN by 0.2, apart from two sites in Si₃N₄. Where we compared them, HSE06's gaps of such cells lay from about 1.5 eV under measured ones (SiO₂ and AlN) to about 1 over (Nb₂O₅), so whether a level near an edge is in a real film's gap isn't settled.", "check_against_measurements": "In HSE06, eleven vertical levels in amorphous oxides were 0.9 eV from measured absorption, photoemission and detrapping energies (root mean square), which misses our bar of 0.6, though an absorption also has the attraction that these leave out. The error in a change was 1.2 eV, against 2.1 for predicting none. HSE06's thermodynamic levels in two silicate glasses failed against redox potentials in melts: under 80% of pairs were in order, and changes were worse than predicting none. A melt compensates each charge and these cells don't, and the errors follow the defect's charge, by about 1 eV for each unit.", "definitions": "A level is the Fermi level at which two relaxed charges are equal in energy, whatever barrier lies between them. A vertical level keeps the atoms of its first charge, and has no attraction between electron and hole. Each method's edges are its own highest filled and lowest empty levels of the same cell with nothing added. They can be tail states, and they and the film's own traps can lie on the miscoordinated atoms that a fast quench leaves. U is the level at which a charge gains an electron less that at which it loses one. It is given only at sites where every carrier is on or beside the defect, and the spin on the Pt changes in both steps with no bond between anions made or broken, so its mean needn't be the difference of the mean levels. A carrier counts as spread if under about half of it lies in a sphere of 15 atoms' volume. So small a cell can't hold a shallow, hydrogen-like state. A state with no unpaired electron is spin-restricted. Each method has its own state of each charge, which is the lowest that it found, except that one with a spread carrier has to be 0.7 eV lower to count, and one with a carrier trapped elsewhere 0.5 eV. Charges that weren't tried can be lower, as the film itself can trap further carriers. A bond is any contact within 0.45 Å of the covalent radii's sum that no third atom bridges at over 80°. Formation energies have the Fermi level at the method's own valence edge, and exchange atoms with fcc Pt and ω-Zr. They leave out what the glass itself gained, where undoing the defect shows a gain. If the Pt held all the change, its formal valence would be the charge plus 4. An atom's spin or share is that in its Voronoi cell.", "charges_tried": ["+1", "0", "−1", "−2", "−3", "−4"], "site": "3 of 6", "place_angstrom": [3.31, 3.48, 5.48], "bonds_of_the_Zr_that_was_there_in_r2scan": "O at 2.08, O at 2.09, O at 2.11, O at 2.17, O at 2.20, O at 2.26, O at 2.48, O at 2.53 Å", "the_host_cells_atoms_by_number_of_bonds_in_r2scan": {"O": {"2": 2, "3": 44, "4": 26}, "Zr": {"5": 1, "6": 14, "7": 17, "8": 4}}, "structure_before_relaxing_made_from_the_r2scan_host": {"lattice_angstrom": [[10.934, -0.122, 0.162], [-0.114, 11.28, 0.072], [0.161, 0.07, 10.862]], "positions_angstrom": {"O1": [3.13, 9.31, 3.2], "O2": [2.6, 5.38, 9.8], "O3": [5.47, 4.79, 5.38], "O4": [10.8, 6.61, 10.31], "O5": [4.55, 7.03, 3.26], "O6": [2.62, 10.76, 8.12], "O7": [4.6, 0.75, 9.43], "O8": [3.43, 4.46, 2.07], "O9": [6.38, 7.21, 7.99], "O10": [10.29, 1.44, 11.53], "O11": [7.09, 6.42, 3.68], "O12": [6.81, 1.28, 4.74], "O13": [9.45, -0.11, 6.65], "O14": [0.7, 9.49, 3.93], "O15": [7.52, 9.7, 7.96], "O16": [8.4, 7.69, 9.93], "O17": [2.09, 2.19, 8.44], "O18": [2.09, 0.56, 2.9], "O19": [9.95, 2.79, 7.47], "O20": [8.09, 10.7, 4.19], "O21": [4.83, 9.09, 8.9], "O22": [7.8, 10.85, 10.19], "O23": [1.36, 7.56, 6.01], "O24": [4.35, 2.72, 0.36], "O25": [3.5, 4.63, 7.32], "O26": [9.49, 7.07, 3.08], "O27": [10.01, 9.75, 10.71], "O28": [7.24, 2.45, 10.12], "O29": [2.85, 8.97, 0.73], "O30": [9.56, 6.37, 6.43], "O31": [8.59, 5.69, 1.14], "O32": [11.3, 3.45, 9.98], "O33": [6.01, 9.33, 2.89], "O34": [0.92, 5.54, 1.14], "O35": [10.4, 11.09, 2.65], "O36": [4.42, 11.37, 4.52], "O37": [10.81, 5.21, 4.39], "O38": [1.76, 3.09, 3.58], "O39": [4.76, 0.81, 1.92], "O40": [8.69, 3.93, 5.16], "O41": [4.44, 7.04, 6.27], "O42": [0.84, 10.7, 6.16], "O43": [-0.87, 3.77, 2.12], "O44": [10.79, 1.36, 4.8], "O45": [3.03, 5.32, 4.55], "O46": [4.48, 3.01, 3.83], "O47": [6.97, 3.86, 3.37], "O48": [7.43, 1.69, 7.17], "O49": [7.08, 4.29, 7.31], "O50": [3.61, 6.7, 0.73], "O51": [1.58, 7.08, 3.39], "O52": [0.49, 8.33, 1.2], "O53": [8.52, -2.15, 1.88], "O54": [2.6, 1.38, 5.91], "O55": [9.32, 8.7, 5.12], "O56": [7.27, 0.68, 1.59], "O57": [3.28, 9.25, 5.98], "O58": [-0.09, 0.63, 8.6], "O59": [2.0, -0.06, 10.96], "O60": [5.85, 5.12, 1.22], "O61": [8.75, 4.98, 9.45], "O62": [4.89, 2.57, 6.55], "O63": [2.16, 8.43, 9.18], "O64": [5.61, 5.13, 9.49], "O65": [1.75, 2.48, 11.95], "O66": [5.15, 10.12, 0.27], "O67": [11.18, 5.35, 8.0], "O68": [6.61, 9.12, 5.47], "O69": [5.36, 10.92, 7.0], "O70": [6.27, 7.72, 11.27], "O71": [10.48, 8.63, 8.12], "O72": [1.26, 3.57, 6.27], "Zr73": [6.75, 3.14, 5.47], "Zr74": [9.7, 6.71, 8.46], "Zr75": [10.09, 10.6, 4.74], "Zr76": [8.11, 3.04, 8.47], "Zr77": [9.52, 7.8, 0.93], "Zr78": [0.22, 1.96, 2.57], "Zr79": [1.01, 1.56, 10.16], "Zr80": [1.61, 5.07, 3.0], "Zr81": [6.15, 0.06, 3.25], "Zr82": [8.96, -0.27, 1.03], "Zr83": [0.53, 1.47, 6.7], "Zr84": [10.26, 4.59, 0.39], "Zr85": [1.49, 9.95, 1.99], "Zr86": [1.77, 4.26, 8.33], "Zr87": [4.24, 4.82, 10.97], "Zr88": [5.41, 5.53, 7.36], "Zr89": [6.99, 5.89, -0.26], "Zr90": [7.69, 8.39, 3.82], "Zr91": [8.64, 5.02, 3.35], "Zr92": [4.13, 0.97, 7.46], "Zr93": [3.44, 10.21, 9.93], "Zr94": [5.26, 5.06, 3.3], "Zr95": [5.36, 8.72, 6.94], "Zr96": [4.59, 8.38, 1.72], "Zr97": [3.38, 2.28, 2.22], "Zr98": [1.96, 7.23, 10.82], "Zr99": [10.34, 4.45, 6.24], "Zr100": [7.32, 11.15, 6.26], "Zr101": [2.62, 10.86, 4.73], "Zr102": [10.79, 7.36, 4.73], "Zr103": [9.37, 10.25, 8.75], "Zr104": [3.12, 7.51, 4.69], "Zr105": [1.57, 9.12, 7.35], "Zr106": [6.62, 9.15, 9.83], "Zr107": [5.93, 1.19, 10.98], "Pt108": [3.31, 3.48, 5.48]}}, "gap_in_hse06_ev": 5.15, "gap_in_r2scan_ev": 3.99, "levels": [{"charges": "+1/0", "above_valence_edge_in_hse06_ev": 0.77, "below_conduction_edge_in_hse06_ev": 4.38, "above_valence_edge_in_r2scan_ev": 0.24}, {"charges": "0/−1", "above_valence_edge_in_hse06_ev": 2.85, "below_conduction_edge_in_hse06_ev": 2.3, "above_valence_edge_in_r2scan_ev": 2.19}, {"charges": "−1/−2", "above_valence_edge_in_hse06_ev": 2.49, "below_conduction_edge_in_hse06_ev": 2.66, "above_valence_edge_in_r2scan_ev": 1.88}, {"charges": "−2/−3", "above_valence_edge_in_hse06_ev": 4.03, "below_conduction_edge_in_hse06_ev": 1.11, "above_valence_edge_in_r2scan_ev": 3.17}, {"charges": "−3/−4", "above_valence_edge_in_hse06_ev": 5.04, "below_conduction_edge_in_hse06_ev": 0.11, "above_valence_edge_in_r2scan_ev": 4.15}, {"charges": "0/−2", "above_valence_edge_in_hse06_ev": 2.67, "below_conduction_edge_in_hse06_ev": 2.48, "above_valence_edge_in_r2scan_ev": 2.03}], "vertical_levels": [{"from_charge": "+1", "to_charge": "0", "above_valence_edge_in_hse06_ev": 2.1, "below_conduction_edge_in_hse06_ev": 3.05}, {"from_charge": "0", "to_charge": "−1", "above_valence_edge_in_hse06_ev": 4.65, "below_conduction_edge_in_hse06_ev": 0.49}, {"from_charge": "−1", "to_charge": "0", "above_valence_edge_in_hse06_ev": 1.0, "below_conduction_edge_in_hse06_ev": 4.14}, {"from_charge": "−1", "to_charge": "−2", "above_valence_edge_in_hse06_ev": 4.06, "below_conduction_edge_in_hse06_ev": 1.08}, {"from_charge": "−2", "to_charge": "−1", "above_valence_edge_in_hse06_ev": 0.85, "below_conduction_edge_in_hse06_ev": 4.3}, {"from_charge": "−2", "to_charge": "−3", "above_valence_edge_in_hse06_ev": 5.56, "below_conduction_edge_in_hse06_ev": -0.42, "notes_on_hse06": ["Here it lies within the conduction band."]}, {"from_charge": "−3", "to_charge": "−2", "above_valence_edge_in_hse06_ev": 2.29, "below_conduction_edge_in_hse06_ev": 2.86}, {"from_charge": "−3", "to_charge": "−4", "above_valence_edge_in_hse06_ev": 5.26, "below_conduction_edge_in_hse06_ev": -0.12, "notes_on_hse06": ["Here it lies within the conduction band."]}, {"from_charge": "−4", "to_charge": "−3", "above_valence_edge_in_hse06_ev": 3.66, "below_conduction_edge_in_hse06_ev": 1.49}], "u_by_charge_in_hse06_ev": {"0": 2.08, "−1": -0.36, "−2": 1.55, "−3": 1.01}, "states_in_hse06": [{"charge": "+1", "unpaired_electrons": 1, "carriers": "on or beside the defect", "lowest_of_the_charges_tried_at_fermi_levels": "below 0.77 eV", "formation_energy_in_r2scan_ev": 10.09, "correction_included_in_hse06_ev": 0.11, "bonds_of_the_added_Pt": "O at 1.92, O at 1.99, O at 2.00, O at 2.01, O at 2.03, O at 2.05 Å", "atoms_with_most_spin": [{"atom": "O46", "spin": 0.61, "from_the_added_atom_angstrom": 1.9, "bonds": "Pt at 1.92, Zr at 2.36, Zr at 2.75, Zr at 2.79 Å"}, {"atom": "Pt108", "spin": 0.19}, {"atom": "O36", "spin": 0.1, "from_the_added_atom_angstrom": 3.5, "bonds": "Zr at 1.89, Zr at 2.05 Å"}], "other_minima": [{"uncorrected_energy_over_this_in_hse06_ev": -0.22, "unpaired_electrons": 1, "carriers": "some trapped elsewhere in the film"}, {"uncorrected_energy_over_this_in_hse06_ev": 0.13, "unpaired_electrons": 1}], "unpaired_electrons_tried_in_either_method": [1, 3, 5], "starts": {"HSE06": 4, "r²SCAN": 22}, "largest_force_ev_per_angstrom": 0.047, "relaxed_positions_of_atoms_that_moved_over_0.15_angstrom": {"O2": [2.75, 5.37, 9.61], "O3": [5.57, 4.88, 5.29], "O8": [3.57, 4.4, 2.25], "O9": [6.56, 7.19, 7.57], "O11": [7.09, 6.48, 3.51], "O12": [7.14, 1.27, 4.9], "O13": [9.42, -0.1, 6.47], "O14": [0.53, 9.38, 3.85], "O15": [7.43, 9.72, 8.09], "O17": [2.39, 2.22, 8.79], "O19": [9.68, 2.8, 7.26], "O20": [8.23, 10.62, 3.53], "O22": [7.65, 10.84, 10.46], "O23": [1.29, 7.7, 6.03], "O25": [3.68, 3.72, 7.11], "O28": [7.02, 2.67, 10.24], "O35": [10.54, 11.01, 2.55], "O36": [4.47, 11.66, 4.62], "O39": [4.84, 0.92, 2.06], "O40": [8.68, 4.03, 5.0], "O41": [4.34, 7.04, 6.4], "O42": [0.87, 10.75, 6.02], "O44": [10.66, 1.34, 4.64], "O45": [2.82, 5.24, 4.73], "O46": [4.34, 2.86, 4.28], "O48": [8.16, 0.97, 8.34], "O49": [7.22, 4.35, 7.16], "O50": [3.51, 6.6, 0.83], "O53": [8.31, -2.38, 1.68], "O55": [9.17, 8.69, 5.03], "O56": [7.25, 0.81, 1.7], "O62": [6.16, 2.09, 7.18], "O68": [6.57, 9.55, 5.4], "O69": [5.16, 10.97, 7.15], "O72": [1.09, 3.47, 6.35], "Zr73": [6.84, 3.28, 5.33], "Zr75": [9.98, 10.54, 4.64], "Zr76": [7.87, 2.96, 8.51], "Zr81": [6.26, 0.08, 3.41], "Zr82": [8.85, -0.35, 1.28], "Zr83": [0.16, 1.4, 6.53], "Zr88": [5.54, 5.59, 7.27], "Zr90": [7.6, 8.48, 3.73], "Zr91": [8.71, 5.05, 3.21], "Zr92": [4.08, 1.31, 7.66], "Zr94": [5.38, 5.25, 3.27], "Zr100": [7.06, 11.5, 6.79], "Zr103": [9.21, 10.5, 8.87], "Zr104": [3.06, 7.49, 4.84], "Zr105": [1.51, 9.28, 7.37], "Zr106": [6.59, 9.16, 9.98], "Pt108": [2.79, 3.32, 5.32]}}, {"charge": "0", "unpaired_electrons": 0, "carriers": "on or beside the defect", "lowest_of_the_charges_tried_at_fermi_levels": "above 0.77 eV and below 2.67 eV", "formation_energy_in_r2scan_ev": 10.33, "bonds_of_the_added_Pt": "O at 2.00, O at 2.00, O at 2.04, O at 2.04, O at 2.04, O at 2.05 Å", "unpaired_electrons_tried_in_either_method": [0, 2, 4], "starts": {"HSE06": 1, "r²SCAN": 19}, "largest_force_ev_per_angstrom": 0.017, "relaxed_positions_of_atoms_that_moved_over_0.15_angstrom": {"O2": [2.73, 5.39, 9.61], "O3": [5.69, 4.96, 5.35], "O9": [6.55, 7.12, 7.58], "O12": [7.21, 1.23, 4.84], "O13": [9.44, -0.11, 6.49], "O14": [0.52, 9.39, 3.86], "O16": [8.35, 7.54, 9.9], "O17": [2.4, 2.25, 8.72], "O19": [9.77, 2.81, 7.31], "O20": [8.27, 10.58, 3.5], "O21": [4.92, 8.93, 8.96], "O22": [7.67, 10.89, 10.4], "O25": [3.64, 4.0, 7.09], "O27": [9.86, 9.78, 10.66], "O28": [7.06, 2.66, 10.26], "O35": [10.57, 11.03, 2.54], "O36": [4.55, 11.53, 4.64], "O39": [4.87, 0.89, 2.06], "O40": [8.62, 4.03, 5.05], "O41": [4.32, 7.04, 6.39], "O42": [0.91, 10.77, 6.04], "O44": [10.69, 1.33, 4.65], "O46": [4.47, 3.09, 4.1], "O48": [8.05, 1.02, 8.23], "O49": [7.12, 4.14, 7.26], "O53": [8.29, -2.38, 1.62], "O55": [9.18, 8.69, 5.06], "O58": [0.0, 0.7, 8.5], "O61": [8.8, 4.82, 9.53], "O62": [5.85, 1.98, 6.89], "O68": [6.6, 9.54, 5.43], "O69": [5.15, 10.84, 7.22], "O72": [1.12, 3.49, 6.31], "Zr73": [6.74, 3.21, 5.31], "Zr74": [9.78, 6.85, 8.42], "Zr75": [9.98, 10.55, 4.65], "Zr81": [6.29, 0.03, 3.39], "Zr82": [8.88, -0.35, 1.24], "Zr83": [0.24, 1.42, 6.52], "Zr92": [4.07, 1.24, 7.63], "Zr100": [6.97, 11.46, 6.71], "Zr101": [2.78, 10.92, 4.76], "Zr103": [9.2, 10.56, 8.8], "Zr106": [6.64, 9.16, 9.99], "Pt108": [2.84, 3.41, 5.3]}}, {"charge": "−1", "unpaired_electrons": 1, "carriers": "on or beside the defect", "formation_energy_in_r2scan_ev": 12.51, "correction_included_in_hse06_ev": 0.03, "bonds_of_the_added_Pt": "O at 2.04, O at 2.04, O at 2.04, O at 2.05, O at 2.29 Å", "atoms_with_most_spin": [{"atom": "Pt108", "spin": 0.64}, {"atom": "O38", "spin": 0.15, "from_the_added_atom_angstrom": 2.3, "bonds": "Zr at 2.07, Zr at 2.09, Zr at 2.27, Pt at 2.29 Å"}, {"atom": "O25", "spin": 0.14, "from_the_added_atom_angstrom": 2.5, "bonds": "Zr at 2.03, Zr at 2.09 Å"}], "other_minima": [{"uncorrected_energy_over_this_in_hse06_ev": 0.68, "unpaired_electrons": 1}], "unpaired_electrons_tried_in_either_method": [1, 3], "starts": {"HSE06": 4, "r²SCAN": 20}, "largest_force_ev_per_angstrom": 0.02, "relaxed_positions_of_atoms_that_moved_over_0.15_angstrom": {"O3": [5.69, 4.92, 5.36], "O9": [6.57, 7.12, 7.7], "O12": [7.23, 1.22, 4.82], "O13": [9.42, -0.12, 6.47], "O14": [0.54, 9.41, 3.86], "O16": [8.35, 7.55, 9.91], "O17": [2.39, 2.25, 8.66], "O19": [9.79, 2.8, 7.29], "O20": [8.27, 10.57, 3.48], "O21": [4.91, 8.92, 8.97], "O22": [7.67, 10.88, 10.38], "O25": [3.71, 4.37, 7.43], "O27": [9.86, 9.77, 10.64], "O28": [7.07, 2.65, 10.26], "O35": [10.57, 11.04, 2.52], "O36": [4.57, 11.48, 4.64], "O38": [1.61, 3.1, 3.41], "O39": [4.86, 0.9, 2.05], "O44": [10.69, 1.33, 4.64], "O46": [4.5, 3.05, 4.04], "O48": [8.03, 1.02, 8.2], "O49": [7.12, 4.09, 7.29], "O53": [8.28, -2.38, 1.61], "O58": [0.0, 0.68, 8.46], "O61": [8.81, 4.84, 9.54], "O62": [5.8, 1.96, 6.83], "O68": [6.63, 9.52, 5.43], "O69": [5.17, 10.81, 7.23], "Zr73": [6.76, 3.2, 5.3], "Zr74": [9.77, 6.84, 8.42], "Zr75": [9.98, 10.56, 4.64], "Zr78": [0.17, 1.95, 2.42], "Zr81": [6.29, 0.03, 3.36], "Zr82": [8.89, -0.36, 1.21], "Zr83": [0.29, 1.43, 6.5], "Zr92": [4.08, 1.18, 7.61], "Zr95": [5.53, 8.71, 6.96], "Zr100": [6.98, 11.45, 6.68], "Zr101": [2.78, 10.91, 4.76], "Zr103": [9.2, 10.55, 8.78], "Zr106": [6.64, 9.14, 9.99], "Pt108": [2.92, 3.36, 5.28]}}, {"charge": "−2", "unpaired_electrons": 0, "carriers": "on or beside the defect", "lowest_of_the_charges_tried_at_fermi_levels": "above 2.67 eV and below 4.03 eV", "formation_energy_in_r2scan_ev": 14.4, "correction_included_in_hse06_ev": 0.12, "bonds_of_the_added_Pt": "O at 1.97, O at 2.03, O at 2.06, O at 2.08 Å", "other_minima": [{"uncorrected_energy_over_this_in_hse06_ev": 1.08, "unpaired_electrons": 2}], "unpaired_electrons_tried_in_either_method": [0, 2], "starts": {"HSE06": 2, "r²SCAN": 26}, "largest_force_ev_per_angstrom": 0.051, "relaxed_positions_of_atoms_that_moved_over_0.15_angstrom": {"O3": [5.4, 4.65, 5.41], "O10": [10.21, 1.31, 11.45], "O12": [7.18, 1.29, 4.94], "O13": [9.39, -0.11, 6.45], "O14": [0.54, 9.41, 3.88], "O17": [2.43, 2.22, 8.78], "O19": [9.4, 2.75, 7.07], "O20": [8.24, 10.66, 3.53], "O22": [7.7, 10.65, 10.46], "O23": [1.35, 7.73, 6.02], "O25": [3.79, 4.22, 7.51], "O26": [9.54, 6.91, 3.1], "O28": [7.02, 2.69, 10.28], "O35": [10.56, 11.03, 2.53], "O36": [4.61, 11.44, 4.6], "O37": [11.08, 5.22, 4.65], "O38": [1.54, 3.11, 3.35], "O40": [8.75, 4.16, 4.93], "O42": [0.92, 10.83, 6.05], "O43": [-1.03, 3.75, 1.97], "O44": [10.63, 1.33, 4.62], "O45": [3.18, 5.47, 4.41], "O48": [8.24, 0.95, 8.48], "O49": [7.2, 4.46, 7.18], "O53": [8.41, -2.41, 1.77], "O54": [2.85, 1.51, 5.99], "O55": [9.2, 8.69, 5.01], "O58": [0.02, 0.63, 8.45], "O62": [6.35, 2.12, 7.29], "O65": [1.71, 2.35, 11.88], "O68": [6.6, 9.35, 5.39], "O69": [5.25, 10.99, 7.12], "O72": [0.93, 3.33, 6.56], "Zr73": [6.98, 3.28, 5.39], "Zr74": [9.81, 6.82, 8.44], "Zr75": [9.99, 10.55, 4.6], "Zr76": [7.87, 2.98, 8.54], "Zr78": [0.12, 2.0, 2.44], "Zr81": [6.3, 0.12, 3.36], "Zr82": [8.87, -0.38, 1.27], "Zr83": [0.12, 1.44, 6.5], "Zr86": [1.86, 4.12, 8.29], "Zr91": [8.51, 5.08, 3.13], "Zr92": [4.11, 1.22, 7.65], "Zr94": [5.09, 5.09, 3.31], "Zr100": [7.18, 11.56, 6.87], "Zr101": [2.81, 10.99, 4.8], "Zr103": [9.26, 10.46, 8.92], "Zr105": [1.54, 9.28, 7.35], "Pt108": [3.98, 3.23, 5.72]}}, {"charge": "−3", "unpaired_electrons": 1, "carriers": "on or beside the defect", "lowest_of_the_charges_tried_at_fermi_levels": "above 4.03 eV and below 5.04 eV", "formation_energy_in_r2scan_ev": 17.57, "correction_included_in_hse06_ev": 0.39, "bonds_of_the_added_Pt": "O at 2.09, O at 2.10, O at 2.36, O at 2.40, Zr at 2.76 Å", "atoms_with_most_spin": [{"atom": "Pt108", "spin": 0.68}, {"atom": "O3", "spin": 0.13, "from_the_added_atom_angstrom": 2.4, "bonds": "Zr at 2.04, Zr at 2.10, Zr at 2.11, Pt at 2.40 Å"}, {"atom": "O54", "spin": 0.12, "from_the_added_atom_angstrom": 2.4, "bonds": "Zr at 2.12, Zr at 2.15, Pt at 2.36, Zr at 2.37 Å"}], "other_minima": [{"uncorrected_energy_over_this_in_hse06_ev": 0.28, "unpaired_electrons": 1}], "unpaired_electrons_tried_in_either_method": [1, 3], "starts": {"HSE06": 3, "r²SCAN": 23}, "largest_force_ev_per_angstrom": 0.04, "relaxed_positions_of_atoms_that_moved_over_0.15_angstrom": {"O3": [5.6, 4.89, 5.36], "O10": [10.24, 1.31, 11.45], "O12": [7.14, 1.28, 4.91], "O13": [9.4, -0.09, 6.44], "O14": [0.57, 9.43, 3.87], "O17": [2.43, 2.25, 8.74], "O19": [9.54, 2.75, 7.2], "O20": [8.24, 10.67, 3.52], "O22": [7.7, 10.66, 10.44], "O25": [3.73, 4.5, 7.53], "O28": [7.02, 2.65, 10.26], "O35": [10.56, 11.03, 2.53], "O36": [4.51, 11.48, 4.59], "O38": [1.58, 3.1, 3.39], "O40": [8.7, 4.06, 5.02], "O43": [-0.99, 3.73, 2.0], "O44": [10.69, 1.32, 4.64], "O45": [3.16, 5.47, 4.44], "O48": [8.25, 0.93, 8.46], "O49": [7.19, 4.41, 7.22], "O53": [8.37, -2.39, 1.73], "O55": [9.21, 8.69, 5.02], "O58": [0.05, 0.63, 8.46], "O62": [6.4, 2.09, 7.24], "O68": [6.62, 9.43, 5.37], "O69": [5.24, 10.99, 7.1], "O72": [0.99, 3.39, 6.49], "Zr73": [6.86, 3.28, 5.37], "Zr75": [9.99, 10.56, 4.62], "Zr76": [7.9, 2.96, 8.53], "Zr81": [6.26, 0.11, 3.38], "Zr82": [8.86, -0.37, 1.27], "Zr83": [0.27, 1.43, 6.5], "Zr92": [4.05, 1.17, 7.57], "Zr95": [5.43, 8.84, 6.87], "Zr100": [7.2, 11.54, 6.83], "Zr103": [9.27, 10.47, 8.91], "Pt108": [3.87, 3.3, 5.82]}}, {"charge": "−4", "unpaired_electrons": 2, "carriers": "on or beside the defect", "lowest_of_the_charges_tried_at_fermi_levels": "above 5.04 eV", "formation_energy_in_r2scan_ev": 21.71, "correction_included_in_hse06_ev": 0.85, "bonds_of_the_added_Pt": "O at 2.23, O at 2.35, O at 2.46, Zr at 2.69 Å", "atoms_with_most_spin": [{"atom": "Pt108", "spin": 1.13}, {"atom": "O25", "spin": 0.17, "from_the_added_atom_angstrom": 2.5, "bonds": "Zr at 1.98, Zr at 2.03, Pt at 2.46 Å"}, {"atom": "O3", "spin": 0.15, "from_the_added_atom_angstrom": 2.4, "bonds": "Zr at 2.04, Zr at 2.11, Zr at 2.12, Pt at 2.35 Å"}, {"atom": "O54", "spin": 0.14, "from_the_added_atom_angstrom": 2.5, "bonds": "Zr at 2.12, Zr at 2.13, Zr at 2.24 Å"}], "unpaired_electrons_tried_in_either_method": [0, 2], "starts": {"HSE06": 1, "r²SCAN": 22}, "largest_force_ev_per_angstrom": 0.039, "relaxed_positions_of_atoms_that_moved_over_0.15_angstrom": {"O2": [2.51, 5.29, 9.92], "O10": [10.24, 1.3, 11.45], "O12": [7.13, 1.28, 4.89], "O13": [9.41, -0.08, 6.42], "O14": [0.58, 9.43, 3.86], "O17": [2.46, 2.3, 8.76], "O19": [9.58, 2.76, 7.21], "O20": [8.26, 10.66, 3.51], "O22": [7.7, 10.63, 10.44], "O25": [3.59, 5.02, 7.56], "O28": [7.03, 2.63, 10.26], "O35": [10.56, 11.02, 2.52], "O38": [1.6, 3.09, 3.39], "O40": [8.7, 4.07, 5.06], "O41": [4.68, 7.2, 6.09], "O43": [-0.99, 3.71, 2.01], "O44": [10.71, 1.31, 4.64], "O45": [3.16, 5.47, 4.46], "O48": [8.31, 0.91, 8.48], "O49": [7.19, 4.44, 7.25], "O53": [8.36, -2.4, 1.73], "O54": [2.49, 1.24, 6.07], "O58": [0.08, 0.62, 8.46], "O62": [6.54, 2.09, 7.24], "O68": [6.66, 9.54, 5.37], "O69": [5.26, 11.03, 7.1], "O72": [1.02, 3.4, 6.47], "Zr73": [6.85, 3.28, 5.42], "Zr75": [10.0, 10.56, 4.62], "Zr76": [7.94, 2.96, 8.54], "Zr80": [1.7, 5.09, 3.13], "Zr81": [6.25, 0.09, 3.4], "Zr82": [8.86, -0.38, 1.27], "Zr83": [0.3, 1.42, 6.5], "Zr86": [1.91, 4.21, 8.23], "Zr88": [5.5, 5.67, 7.32], "Zr92": [4.0, 1.17, 7.58], "Zr95": [5.46, 8.9, 6.86], "Zr100": [7.23, 11.55, 6.82], "Zr103": [9.28, 10.47, 8.93], "Pt108": [3.96, 3.26, 5.89]}}]}